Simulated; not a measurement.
{"formula": "Ti3Si2", "space_group": "P4/mbm", "property": "electric field gradients and quadrupole couplings", "method": {"name": "r²SCAN", "program": "dft", "known_error": "In our tests on 74 crystals, 83 quadrupole couplings of various elements lay typically 10% from the measured ones, and within 25% four times in five, though small ones can be far off."}, "notes": ["The gradients are for atoms at rest. Vzz is the tensor's principal value of largest size. A coupling is the size of eQVzz/h, for the isotope's tabulated quadrupole moment Q (Stone, IAEA, INDC(NDS)-0833, 2021). A site's number counts its element's sites in the structure's order."], "caution": "Some of these results are doubtful; see the notes after them.", "values": {"sites": {"Ti1": {"Vzz_1e21_V_per_m2": 0.18, "asymmetry": 0.0, "Vzz_axis": "along c", "isotope": "49Ti", "quadrupole_coupling_size_MHz": 1.09, "highest_NQR_line_MHz": 0.234}, "Ti2": {"Vzz_1e21_V_per_m2": -0.52, "asymmetry": 0.35, "Vzz_axis": "at right angles to c", "isotope": "49Ti", "quadrupole_coupling_size_MHz": 3.12, "highest_NQR_line_MHz": 0.661}, "Si": {"Vzz_1e21_V_per_m2": -1.68, "asymmetry": 0.46}}}, "structure": {"cell": {"a": 6.669, "c": 3.403}, "sites": [["Ti", "2a", 0, 0, 0], ["Ti", "4h", 0.1722, 0.6722, 0.5], ["Si", "4g", 0.3734, 0.8734, 0]], "relaxed_in": "r²SCAN", "starting_structure": "a calculated one from the Open Quantum Materials Database"}, "ground_state": {"method": "r²SCAN", "program": "dft", "energy_above_hull_meV_per_atom": 13, "magnetic_order": "none"}, "notes_on_the_results": {"notes": ["At Si, a coarser mesh of k-points may change the gradient by up to a quarter, or by 0.04 × 10²¹ V/m² where it is small."]}, "run_times": {"this_property": ["r²SCAN single point with electric field gradients (10 atoms, 2,448 k-points): 9 s on 16 vCPUs (AMD EPYC).", "r²SCAN single point with electric field gradients (10 atoms, 1,176 k-points): 17 s on 4 vCPUs (AMD EPYC).", "Together these used 3.5 vCPU-minutes."]}}